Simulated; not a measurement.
{"molecule": "La(OMe)2", "what": "How dimethoxolanthanum ionises, takes up an electron and breaks into ions, in the gas", "formula": "C2H6LaO2", "ligands": {"OMe": "methoxo"}, "about": "Each species is calculated as one molecule in vacuum, in its lowest form found. Molecules are chosen to fill series, and some have never been made.", "series": ["The ions of M(OMe)2, in the gas", "The ions of LaX2, in the gas", "The ions of La(OMe)ₙ, in the gas", "Ions by the loss of OMe from M(OMe)2, in the gas", "Ions by the loss of X from LaX2, in the gas", "Ions by the loss of OMe from La(OMe)ₙ, in the gas"], "method": {"program": "PySCF 2.15.1, with density fitting. Our own code converges most of its orbitals, by direct minimisation, moves the atoms, and does some of its sums in a faster order.", "structures": "Relaxed in ωB97X-D3(BJ) and def2-TZVP (def2-SVP on C and H past 12 atoms), with core potentials beyond Kr, and with diffuse s and p functions for an anion. Differences of its forces gave the harmonic vibrations. Hirshfeld's charges and spins rest on spherical, spin-restricted Hartree–Fock atoms in their ground configurations, with fractional fillings.", "search": "A neutral's shapes, conformers and spins were searched with the learned potential OrbMol-v2, and then with DFT. Each ion was relaxed in its likely spins, first in def2-SVP, from the neutral's structure, from forms that the potential proposed and, with up to 8 atoms, from stretched and bent ones. It's the lowest form that any start reached, even if its bonds changed. Other isomers weren't searched for, and may lie lower.", "energies": "Differences of single points on those structures, with all electrons and scalar relativity (X2C), in x2c-TZVPPall with diffuse s, p and d functions (on H, x2c-TZVPall with a diffuse s). Each electronic state is the lowest found in ωB97X-D3(BJ), and the other methods start from it. Open shells are unrestricted, and so is a singlet where that was found to lower it. The main method is ωB97M-V, whose VV10 term is added after convergence, and B2GP-PLYP is a double hybrid. Each species has the spin that is lowest in ωB97M-V, unless all three other functionals put another lower. PBE0, and r²SCAN more so, tend to spread a hole or an extra electron too widely, which makes such ions too stable. An anion counts only if it holds its electron, in ωB97M-V and at its own structure, since the energy of one that doesn't depends on the basis.", "CCSD(T)": "On BHandHLYP's determinant of the same state, in x2c-QZVPPall with diffuse s to f functions (on H, x2c-TZVPPall with diffuse s and p). The empty orbitals are cut to the natural ones with fillings over about 10⁻⁴, and MP2 adds the rest. The valence is correlated, with the outer core of groups 1 to 12 and the filled d shell of groups 13 and 14. It isn't extrapolated to a complete basis.", "shared_terms": "Every method's value includes the same spin–orbit shift, from two-component X2C with Boettger's screening, in a split-valence basis, with 30% exact and 70% non-collinear Slater exchange, whose spin part is scaled where a transition metal's spin would otherwise change. In tests that scaling itself lowered a state by up to 0.14 eV (2% of an ionisation energy), and which states had it isn't recorded. The shift can also miss much of a degenerate level's lowering, which matters most in small radicals of heavy metals. Adiabatic values and thresholds are for 0 K, with the same unscaled zero-point energies. Vertical ones have none. An affinity is positive where the anion lies below the neutral.", "neutrals_whose_search_was_refined_in_PBE0-D3(BJ)_in_dft": ["La(OMe)2", "OCH3"]}, "checks_against_measurements": ["On 24 measured vertical ionisation energies of transition metals' compounds (d⁰ and d¹⁰ halides and oxides, metallocenes and two carbonyls), ωB97M-V is off by a mean of 0.22 eV (2.3%), which passes the limit of 5% that was set beforehand, as do its trends. It had no case like this one, so this counts as unchecked.", "On 23 measured adiabatic ionisation energies of transition metals' compounds (small oxides, carbonyls, Cp compounds and three monofluorides), ωB97M-V is off by a mean of 0.22 eV (2.9%), which passes the limit of 5% that was set beforehand, as do its trends. It had no case like this one, so this counts as unchecked.", "On 36 measured adiabatic electron affinities of transition metals' compounds (mostly oxides and carbonyls, with only two halides), ωB97M-V is off by a mean of 0.20 eV (9.8%), which passes the limit of 12% that was set beforehand, as do its trends. It had no case like this one, so this counts as unchecked.", "On 14 measured vertical detachment energies (two thirds of them of metal halides' closed-shell anions), ωB97M-V is off by a mean of 0.13 eV (2.7%), but that is too few to judge. It gave no value for 1 more. Its mean signed error is -2.0%, and its largest is 0.22 eV. Its differences between related molecules are 17% off, and 5 of the 5 that are clearly not zero have the right sign. The other methods' mean errors are PBE0-D3(BJ) 11.1% on 14, r²SCAN-D4 15.0% on 14, B2GP-PLYP-D3(BJ) 5.4% on 14, CCSD(T) 1.2% on 14.", "On 16 measured thresholds of dissociative ionisation (of halomethanes, three hydrides and three carbonyls), ωB97M-V is off by a mean of 0.25 eV (2.1%), which passes the limit of 3% that was set beforehand, as do its trends. It had no case like this one, so this counts as unchecked.", "Vertical affinities and the other thresholds have no check of their own."], "check_of_the_search": "120 of these molecules, of up to 25 atoms, were drawn at random and calculated again from other starts, with twice the search. Of 63 main-group ones, 59 kept their ionisation energies and adiabatic affinity within 0.05 eV (about 0.5% of an ionisation energy), and in 1 a value changed by over 0.2 eV or only one search found the ion. Of 57 with a transition metal, 54 kept their ionisation energies and adiabatic affinity within 0.05 eV (about 0.5% of an ionisation energy), and in none a value changed by over 0.2 eV or only one search found the ion.", "check_in_a_second_code": "Psi4 1.11 repeated ωB97M-V's single points for 56 small molecules drawn at random, from its own first guess and with no search for the electronic state. Of 99 adiabatic ionisation energies and affinities, 88 agree within 0.02 eV (about 0.2% of an ionisation energy, or 1% of an affinity), and 9 differ by over 0.1 eV. In 8 of those Psi4's total energies are the higher, as they would be if it stopped in a higher state. The median difference is 0.3 meV. ", "doubts": ["Some of these results are doubtful; see the notes after them."], "ionisation": {"vertical_ionisation_energy": {"eV": {"ωB97M-V": 4.88, "PBE0-D3(BJ)": 5.0, "r²SCAN-D4": 4.95, "B2GP-PLYP-D3(BJ)": 4.95, "CCSD(T)": 4.96}, "agreement": "They agree on its sign, and span 0.12 eV (2% of ωB97M-V's).", "of_which_eV": {"spin–orbit": 0.0}}, "adiabatic_ionisation_energy": {"eV": {"ωB97M-V": 4.71, "PBE0-D3(BJ)": 4.82, "r²SCAN-D4": 4.78, "B2GP-PLYP-D3(BJ)": 4.81, "CCSD(T)": 4.79}, "agreement": "They agree on its sign, and span 0.11 eV (2% of ωB97M-V's).", "of_which_eV": {"zero-point": 0.03, "spin–orbit": -0.01}}, "the_ion's_relaxation_from_the_neutral's_structure_in_ωB97M-V_eV": -0.18, "the_orbital_that_is_emptied_in_ωB97M-V": {"percent_on": {"La 6s": 70, "La 5d": 20, "beyond the free atoms' filled and partly filled shells": 10}, "rms_radius_Å": 2.4, "without_that_electron_it_is_a": "singlet"}}, "attachment": {"vertical_electron_affinity": {"eV": {"ωB97M-V": 0.62, "PBE0-D3(BJ)": 0.57, "r²SCAN-D4": 0.46, "B2GP-PLYP-D3(BJ)": 0.61, "CCSD(T)": 0.78}, "agreement": "They agree on its sign, and span 0.32 eV (52% of ωB97M-V's).", "of_which_eV": {"spin–orbit": 0.0}}, "adiabatic_electron_affinity": {"eV": {"ωB97M-V": 0.63, "PBE0-D3(BJ)": 0.56, "r²SCAN-D4": 0.45, "B2GP-PLYP-D3(BJ)": 0.62, "CCSD(T)": 0.79}, "agreement": "They agree on its sign, and span 0.34 eV (54% of ωB97M-V's).", "of_which_eV": {"zero-point": 0.04, "spin–orbit": -0.01}}, "anion's_vertical_detachment_energy": {"eV": {"ωB97M-V": 0.69, "PBE0-D3(BJ)": 0.63, "r²SCAN-D4": 0.51, "B2GP-PLYP-D3(BJ)": 0.67, "CCSD(T)": 0.86}, "agreement": "They agree on its sign, and span 0.35 eV (51% of ωB97M-V's).", "of_which_eV": {"spin–orbit": 0.0}}, "the_ion's_relaxation_from_the_neutral's_structure_in_ωB97M-V_eV": 0.02, "the_extra_electron's_orbital_in_the_relaxed_anion_in_ωB97M-V": {"percent_on": {"La 6s": 73, "La 5d": 12, "beyond the free atoms' filled and partly filled shells": 15}, "rms_radius_Å": 3.1, "without_that_electron_it_is_a": "doublet"}}, "breaking": {"a_threshold_is": "The least energy that an electron has to bring, for two parts at rest in their lowest forms. An ion can appear later than that, since no barrier or rate of breaking is calculated, and attachment happens only at the molecule's resonances, which aren't calculated either. A negative threshold means that the step gives out energy. To break a bond into neutrals or an ion pair, an electron usually has to excite the molecule first, which can take several eV more than the energy given. Only the breaks that are listed were calculated, and another, such as one within a ligand or the loss of H2 or HX, may need less.", "breaks": [{"parts": [{"species": "La(OMe)", "name": "methoxolanthanum", "spins": {"La(OMe)": "singlet", "La(OMe)⁺": "doublet", "La(OMe)⁻": "doublet"}, "in_ωB97M-V_eV": {"adiabatic ionisation energy": 5.28, "adiabatic electron affinity": 0.32}}, {"species": "OCH3", "name": "methoxy radical", "spins": {"OCH3": "doublet", "OCH3⁺": "singlet", "OCH3⁻": "singlet"}, "in_ωB97M-V_eV": {"adiabatic ionisation energy, to OCH3⁺ (rearranged)": 7.17, "adiabatic electron affinity": 1.46}, "notes": ["OCH3⁺ has 1 stretched or broken C–H bond (1.89 Å) and 1 new O–H contact at a bonding distance (0.98 Å).", "In the search's def2-SVP, the lowest form with the neutral's bonds is a triplet 3.5 eV higher, which may not be a minimum."]}], "thresholds": [{"bond dissociation energy at 0 K": "La(OMe)2 → La(OMe) + OCH3", "eV": {"ωB97M-V": 4.53, "PBE0-D3(BJ)": 4.54, "r²SCAN-D4": 4.5, "B2GP-PLYP-D3(BJ)": 4.65, "CCSD(T)": 4.56}, "agreement": "They agree on its sign, and span 0.15 eV (3% of ωB97M-V's).", "of_which_eV": {"zero-point": -0.11, "spin–orbit": -0.01}}, {"dissociative ionisation": "e⁻ + La(OMe)2 → La(OMe)⁺ + OCH3 + 2 e⁻", "eV": {"ωB97M-V": 9.81, "PBE0-D3(BJ)": 9.77, "r²SCAN-D4": 9.74, "B2GP-PLYP-D3(BJ)": 10.03, "CCSD(T)": 10.03}, "agreement": "They agree on its sign, and span 0.29 eV (3% of ωB97M-V's).", "of_which_eV": {"zero-point": -0.1, "spin–orbit": 0.01}, "dissociation_energy_of_La(OMe)2⁺_into_these_in_ωB97M-V_eV": 5.1}, {"dissociative ionisation": "e⁻ + La(OMe)2 → La(OMe) + OCH3⁺ (rearranged) + 2 e⁻", "eV": {"ωB97M-V": 11.71, "PBE0-D3(BJ)": 11.9, "r²SCAN-D4": 11.94, "B2GP-PLYP-D3(BJ)": 11.82, "CCSD(T)": 11.7}, "agreement": "They agree on its sign, and span 0.24 eV (2% of ωB97M-V's).", "of_which_eV": {"zero-point": 0.0, "spin–orbit": -0.01}, "dissociation_energy_of_La(OMe)2⁺_into_these_in_ωB97M-V_eV": 6.99}, {"dissociative attachment": "e⁻ + La(OMe)2 → La(OMe)⁻ + OCH3", "eV": {"ωB97M-V": 4.21, "PBE0-D3(BJ)": 4.05, "r²SCAN-D4": 4.0, "B2GP-PLYP-D3(BJ)": 4.34, "CCSD(T)": 4.14}, "agreement": "They agree on its sign, and span 0.34 eV (8% of ωB97M-V's).", "of_which_eV": {"zero-point": -0.14, "spin–orbit": -0.07}, "dissociation_energy_of_La(OMe)2⁻_into_these_in_ωB97M-V_eV": 4.84}, {"dissociative attachment": "e⁻ + La(OMe)2 → La(OMe) + OCH3⁻", "eV": {"ωB97M-V": 3.07, "PBE0-D3(BJ)": 3.16, "r²SCAN-D4": 3.12, "B2GP-PLYP-D3(BJ)": 3.15, "CCSD(T)": 3.02}, "agreement": "They agree on its sign, and span 0.14 eV (5% of ωB97M-V's).", "of_which_eV": {"zero-point": -0.14, "spin–orbit": -0.01}, "dissociation_energy_of_La(OMe)2⁻_into_these_in_ωB97M-V_eV": 3.7}, {"ion pair": "e⁻ + La(OMe)2 → La(OMe)⁺ + OCH3⁻ + e⁻", "eV": {"ωB97M-V": 8.35, "PBE0-D3(BJ)": 8.4, "r²SCAN-D4": 8.35, "B2GP-PLYP-D3(BJ)": 8.53, "CCSD(T)": 8.49}, "agreement": "They agree on its sign, and span 0.18 eV (2% of ωB97M-V's).", "of_which_eV": {"zero-point": -0.13, "spin–orbit": 0.01}}]}], "notes": ["In ωB97M-V the lowest dissociative ionisation here is e⁻ + La(OMe)2 → La(OMe)⁺ + OCH3 + 2 e⁻, at 9.81 eV. It's the lowest in the other methods too.", "In ωB97M-V the lowest dissociative attachment here is e⁻ + La(OMe)2 → La(OMe) + OCH3⁻, at 3.07 eV. It's the lowest in the other methods too."]}, "structures": [{"species": "La(OMe)2", "spin": "doublet", "⟨S²⟩_in_ωB97M-V": 0.75, "in_ωB97X-D3(BJ)": {"parts": [{"part": "La", "count": 1, "Hirshfeld_charge_e": 0.66, "Hirshfeld_spin": 0.97}, {"part": "OMe", "count": 2, "distances_Å": {"La–O": 2.147}, "Hirshfeld_charge_e": -0.33, "Hirshfeld_spin": 0.01}], "angles_degrees": {"O–La–O": [113]}, "zero_point_energy_eV": 2.227, "atoms_Å": "La 0.000 0.000 0.000; C 1.840 2.708 -1.320; O 1.018 1.644 -0.933; H 2.277 2.522 -2.309; H 2.662 2.854 -0.608; H 1.267 3.642 -1.374; C 1.611 -0.742 3.055; O 0.874 -0.563 1.878; H 2.206 -1.662 3.005; H 2.296 0.098 3.225; H 0.944 -0.818 3.923"}}, {"species": "La(OMe)2⁺", "spin": "singlet", "starts_relaxed": {"by the learned potential": 26, "by DFT": 2}, "in_ωB97X-D3(BJ)": {"parts": [{"part": "La", "count": 1, "Hirshfeld_charge_e": 1.43}, {"part": "OMe", "count": 2, "distances_Å": {"La–O": 2.086}, "Hirshfeld_charge_e": -0.21}], "angles_degrees": {"O–La–O": [109]}, "zero_point_energy_eV": 2.26, "atoms_Å": "La 0.000 0.000 0.000; C 1.892 2.672 -1.217; O 1.033 1.597 -0.856; H 2.337 2.473 -2.195; H 2.686 2.784 -0.476; H 1.316 3.599 -1.271; C 1.673 -0.662 2.996; O 0.897 -0.509 1.813; H 2.134 -1.652 3.006; H 2.456 0.100 3.032; H 1.030 -0.559 3.872"}}, {"species": "La(OMe)2⁻", "spin": "singlet", "spins_relaxed": ["singlet", "triplet"], "electronic_energies_of_other_low_spins_over_this_one_eV": {"triplet": {"ωB97M-V": 0.66, "PBE0-D3(BJ)": 0.35, "r²SCAN-D4": 0.23, "B2GP-PLYP-D3(BJ)": 0.55}}, "starts_relaxed": {"by the learned potential": 44, "by DFT": 4}, "in_ωB97X-D3(BJ)": {"parts": [{"part": "La", "count": 1, "Hirshfeld_charge_e": -0.14}, {"part": "OMe", "count": 2, "distances_Å": {"La–O": 2.187}, "Hirshfeld_charge_e": -0.43}], "angles_degrees": {"O–La–O": [113]}, "zero_point_energy_eV": 2.191, "atoms_Å": "La 0.000 0.000 0.000; C 3.303 0.965 -0.929; O 2.065 0.485 -0.533; H 3.343 2.066 -0.898; H 3.546 0.658 -1.957; H 4.108 0.591 -0.277; C -2.139 2.763 -0.703; O -1.404 1.630 -0.394; H -1.534 3.679 -0.614; H -2.526 2.725 -1.733; H -3.005 2.877 -0.032"}}], "notes_on_the_results": {"doubts": ["In the reference determinant of B2GP-PLYP-D3(BJ), La(OMe)⁻ is a mixture of spins (⟨S²⟩ is 0.94, against 0.75 for a pure doublet), which makes B2GP-PLYP-D3(BJ) less sure."]}, "run_times": ["ωB97X-D3(BJ) relaxations of a neutral species, with its vibrations, and its single points in four functionals and with spin–orbit coupling, and its ions at that structure, its Hartree–Fock orbitals and its dipole in small fields, in PySCF (11 atoms): 1,133 s on 8 vCPUs (AMD EPYC).", "CCSD(T) in a quadruple-zeta basis, in PySCF, 6 runs (11 atoms): 224 to 1,533 s each on 16 vCPUs (AMD EPYC).", "search over the ions' shapes, conformers and spins, with the learned potential OrbMol-v2, 3 runs (5 to 11 atoms): 18 to 37 s each on 4 vCPUs (AMD EPYC).", "ωB97X-D3(BJ) relaxations of a cation, with its vibrations, and its single points in four functionals and with spin–orbit coupling, in PySCF (11 atoms): 597 s on 8 vCPUs (AMD EPYC).", "ωB97X-D3(BJ) relaxations of an anion, with its vibrations, and its single points in four functionals and with spin–orbit coupling, in PySCF (11 atoms): 775 s on 8 vCPUs (AMD EPYC).", "search over shapes, conformers and spins, with the learned potential OrbMol-v2 (6 atoms): 19 s on 4 vCPUs (AMD EPYC).", "ωB97X-D3(BJ) relaxations of a neutral species, with its vibrations, and its single points in four functionals and with spin–orbit coupling, and its ions at that structure, its Hartree–Fock orbitals and its dipole in small fields, in PySCF, 2 runs (5 to 6 atoms): 64 to 723 s each on 4 vCPUs (AMD EPYC).", "CCSD(T) in a quadruple-zeta basis, in PySCF, 3 runs (6 atoms): 141 to 530 s each on 8 vCPUs (AMD EPYC).", "ωB97X-D3(BJ) relaxations of a cation, with its vibrations, and its single points in four functionals and with spin–orbit coupling, in PySCF, 2 runs (5 to 6 atoms): 71 to 408 s each on 4 vCPUs (AMD EPYC).", "ωB97X-D3(BJ) relaxations of an anion, with its vibrations, and its single points in four functionals and with spin–orbit coupling, in PySCF, 2 runs (5 to 6 atoms): 70 to 680 s each on 4 vCPUs (AMD EPYC).", "CCSD(T) in a quadruple-zeta basis, in PySCF, 3 runs (5 atoms): 11 to 30 s each on 4 vCPUs (AMD EPYC)."]}